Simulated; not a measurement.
{"formula": "Cs2Rb2RhO4", "space_group": "C2/m", "property": "band gap and magnetic moments under pressure", "method": {"name": "r²SCAN, from cells of slightly less and more volume with the shape and atoms relaxed, at 0 K", "program": "dft", "known_error": "In our tests of r²SCAN on nine mostly stiff crystals without moments, the gap's dE/d ln V was on average 1.0 eV from the measured one and its dE/dP 7 meV per GPa, though a soft crystal's error per GPa can be many times that, and those tests say nothing of a magnet's slopes."}, "notes": ["The remaining notes are on the crystal's structure and ground state.", "r²SCAN can choose the wrong magnetic order, or give one to a crystal that really has none."], "caution": "Some of these results are doubtful; see the notes after them.", "values": {"gap_slope_with_pressure_meV_per_GPa": -28.5, "gap_slope_with_log_volume_eV": 0.82, "least_direct_gap_slope_with_log_volume_eV": 0.82, "log_moment_slope_with_log_volume": 0.08, "hydrostatic_bulk_modulus_GPa": 28.7}, "structure": {"cell": {"a": 9.718, "b": 6.6, "c": 6.653, "beta": 104.42}, "sites": [["Cs", "4i", 0.1915, 0, 0.5905], ["Rb", "4i", 0.374, 0, 0.1306], ["Rh", "2a", 0, 0, 0], ["O", "8j", 0.0992, 0.2049, 0.1842]], "relaxed_in": "r²SCAN", "starting_structure": "a calculated one, made by putting other elements into a structure from the Materials Project or the Crystallography Open Database and relaxing it with the learned potential PET-OMat"}, "ground_state": {"method": "r²SCAN", "program": "dft", "energy_above_hull_meV_per_atom": 3, "band_gap_eV": 1.15, "magnetic_order": "antiferromagnetic"}, "notes_on_the_results": {"notes": ["With 2% less and more volume (steps of 0.02 in ln V), and the shape and atoms relaxed, in the same magnetic order, the pressure changes by +0.61 and −0.54 GPa, which is a bulk modulus of 28.7 GPa. Each 1% of volume changes a by 0.43%, b by 0.22% and c by 0.49%, and the angles too.", "The r²SCAN gap changes by −17 meV when squeezed and by +16 meV when stretched, so dE/d ln V is 0.82 eV and dE/dP is −28.5 meV per GPa.", "The gap stays direct, so the least direct gap has nearly the same slope.", "The integral of the spin density's size, which is 0.36 μB per atom, changes by −0.15% when squeezed and by +0.15% when stretched, so d ln m/d ln V is 0.08.", "A slope of under 1 eV in the volume is within the method's error, so even its sign is unsure.", "The remaining notes are on the crystal's structure and ground state.", "Without a U, the gap in r²SCAN of a compound with moments on an open d shell can be several times too narrow.", "The ground state leaves out spin–orbit coupling, which is strong on Rh, and can change or remove the moments, and with them the order and any gap."]}, "run_times": {"this_property": ["r²SCAN relaxation in a fixed cell, 9 runs (18 atoms, 90 k-points, spin-polarised): from 31 s (3 steps) to 65 s (4 steps) on 16 vCPUs (Intel Xeon), summing to 6.5 min.", "r²SCAN single point with band energies, 3 runs (18 atoms, 90 k-points, bands at 37 k-points, spin-polarised): 24 to 30 s each on 16 vCPUs (Intel Xeon), summing to 83 s.", "Together these used 2.1 vCPU-hours."]}}